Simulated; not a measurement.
{"formula": "Sc3Cu2Ga", "space_group": "P4/mmm", "property": "Bader charges", "method": {"name": "r²SCAN, with Bader's analysis of the density", "program": "our DFT code", "known_error": "In our tests on over 100 crystals, our DFT code's and VASP's mean charges of an element differed by 0.01 e in the median, and by about 0.3 e at most, in perchlorates, where our DFT code's match a calculation with all the electrons."}, "notes": ["Sites are numbered by element in the order of the structure's list, and are given only where an element's atoms differ by 0.05 e or more.", "A Bader charge is not an oxidation state: in a salt it's usually smaller, and in an alloy it also counts how the atoms share the space.", "Our own script averages the atoms' charges, and gives any maximum of the density on a bond between two like atoms of a non-metal or metalloid to those atoms.", "Electrons between the atoms, as in an electride, count as an atom's unless the density has a maximum there."], "caution": "The crystal's structure or ground state is in some doubt; see the notes after the results.", "structure": {"cell": {"a": 3.267, "c": 9.859}, "sites": [["Sc", "1a", 0, 0, 0], ["Sc", "2g", 0, 0, 0.3241], ["Cu", "2h", 0.5, 0.5, 0.1659], ["Ga", "1d", 0.5, 0.5, 0.5]], "relaxed_in": "r²SCAN", "starting_structure": "a calculated one from the Alexandria database"}, "values": {"mean_charges_e": {"Sc": 1.47, "Cu": -1.5, "Ga": -1.43}, "charges_of_unlike_sites_e": {"Sc1": 1.51, "Sc2": 1.46}, "mean_basin_volumes_Å3": {"Sc": 11.7, "Cu": 22.5, "Ga": 25.0}}, "ground_state": {"method": "r²SCAN", "program": "our DFT code", "energy_above_hull_meV_per_atom": 13, "magnetic_order": "none"}, "notes_on_the_results": {"notes": ["The remaining notes are on the crystal's structure and ground state.", "Another structure of this formula, one from Alexandria in space group P-3m1, lies 6 meV per atom below the crystal."]}, "run_times": {"this_property": ["Our DFT code, r²SCAN single point with Bader charges (6 atoms, 864 k-points): 17 s on 4 vCPUs (AMD EPYC)."]}}